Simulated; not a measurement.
{"formula": "Yb2O2(CN2)", "space_group": "P-3m1", "property": "phonon spectrum", "method": {"name": "harmonic phonons by finite displacements in r²SCAN", "program": "The DFT code for the forces and phonopy 4.13 for the interpolation, with our own scripts for the force constants and sums", "known_error": "In our tests of r²SCAN on magnetic insulators, mostly with a U, the highest optical frequency at Γ, without any longitudinal shift, was typically 1% from the measured one and at worst 35% (17 crystals), and the entropy, which lacks the spins' part, up to 22% too low (4)."}, "notes": ["The force constants are from frozen waves at 4 distinct wavevectors, on a superlattice that is at least 7 Å across.", "The LO–TO splitting is from Born charges and ε∞ found by perturbation theory with PBEsol+U, on the crystal as relaxed in PBEsol+U, with a U of 5.4 eV on Yb, so the longitudinal modes and the highest frequency are less sure than the rest.", "The optical frequencies at Γ are without the shift of the longitudinal modes.", "The sums over the modes are given whether or not the crystal survives to each temperature, and leave out anharmonicity, thermal expansion and the spins' part.", "An instability between the calculated wavevectors could be missed, as could a weak one to a uniform strain.", "The Debye temperature is that of a Debye spectrum with the same mean frequency, and can lie far from the usual one, which rests on the sound waves.", "The dispersion's lines are in the reciprocal axes of the conventional cell, and run from Γ up to the wave that doubles the primitive cell. A point with * is interpolated, which is least sure for the lowest branches, and can make a real mode imaginary. At ζ = 0 the longitudinal modes have their shift for that direction. On a superlattice under 10 Å across, a low mode with * can be off by half or more, as one was in our test of HfVGe.", "The values leave out spin–orbit coupling.", "The remaining notes are on the crystal's structure and ground state.", "r²SCAN binds trivalent Yb too weakly, by about 0.6 eV for each Yb atom beyond its usual error, and divalent YbCl₂ by 0.4, in our tests against measurement. It also puts Yb's filled 4f levels too high, which narrows the gap of a compound of divalent Yb or closes it.", "Beside the open 4f shell of trivalent Ce, Eu or Yb, the gap in r²SCAN usually opens at the 4f levels, and was 4 to 8 times too narrow in our tests on five oxides.", "r²SCAN can choose the wrong magnetic order, or give one to a crystal that really has none."], "caution": "Some of these results are doubtful; see the notes after them.", "structure": {"cell": {"a": 3.638, "c": 8.073}, "sites": [["Yb", "2d", "1/3", "2/3", 0.3226], ["C", "1a", 0, 0, 0], ["O", "2d", "1/3", "2/3", 0.6025], ["N", "2c", 0, 0, 0.1519]], "relaxed_in": "r²SCAN", "starting_structure": "a calculated one from the Materials Project"}, "values": {"has_imaginary_modes": null, "highest_frequency_cm-1": 2217, "optical_frequencies_at_gamma_cm-1": [93, 93, 180, 200, 200, 213, 213, 248, 428, 428, 439, 488, 489, 489, 642, 642, 1327, 2126], "highest_longitudinal_frequency_at_gamma_cm-1": 2217, "frequencies_at_zone_boundary_cm-1": {"A": [9, 9, 91, 91, 100, 137, 198, 198, 213, 213, 326, 430, 430, 488, 488, 489, 516, 642, 642, 1327, 2216], "M": [94, 109, 118, 127, 182, 194, 211, 219, 234, 247, 259, 384, 385, 409, 495, 536, 580, 648, 664, 1324, 2049], "L": [94, 98, 121, 128, 186, 198, 208, 223, 234, 238, 267, 380, 384, 420, 495, 538, 576, 648, 664, 1324, 2051]}, "dispersion_cm-1": {"(ζ, 0, 0)": {"ζ = 0": [0, 0, 0, 93, 93, 180, 199, 213, 213, 248, 249, 428, 439, 488, 489, 489, 551, 642, 652, 1327, 2126], "ζ = 1/8*": [26, 37, 68, 100, 115, 175, 201, 213, 216, 247, 256, 422, 422, 470, 490, 505, 561, 643, 654, 1326, 2114], "ζ = 1/4*": [62, 68, 114, 123, 151, 165, 205, 220, 224, 238, 264, 400, 407, 440, 492, 524, 572, 645, 658, 1324, 2086], "ζ = 3/8*": [88, 91, 124, 132, 174, 181, 209, 225, 231, 236, 263, 389, 391, 418, 494, 534, 578, 647, 662, 1324, 2059], "ζ = 1/2": [94, 109, 118, 127, 182, 194, 211, 219, 234, 247, 259, 384, 385, 409, 495, 536, 580, 648, 664, 1324, 2049]}, "(ζ, ζ, 0)": {"ζ = 0": [0, 0, 0, 93, 93, 180, 199, 213, 213, 248, 249, 428, 439, 488, 489, 489, 551, 642, 652, 1327, 2126], "ζ = 1/6*": [71, 85, 120, 135, 155, 163, 205, 226, 227, 242, 256, 391, 413, 428, 492, 534, 568, 646, 658, 1324, 2076], "ζ = 1/4*": [98, 116, 121, 153, 170, 176, 212, 228, 230, 246, 256, 376, 397, 418, 507, 540, 558, 651, 660, 1325, 2049], "ζ = 1/3*": [110, 110, 134, 167, 167, 176, 219, 219, 225, 257, 257, 378, 378, 424, 533, 533, 539, 657, 657, 1325, 2041], "ζ = 1/2": [94, 109, 118, 127, 182, 194, 211, 219, 234, 247, 259, 384, 385, 409, 495, 536, 580, 648, 664, 1324, 2049]}, "(0, 0, ζ)": {"ζ = 0": [0, 0, 0, 93, 93, 180, 199, 199, 213, 213, 319, 428, 428, 488, 489, 489, 534, 642, 642, 1327, 2217], "ζ = 1/8*": [4, 4, 30, 93, 93, 176, 199, 199, 213, 213, 320, 428, 428, 488, 489, 489, 531, 642, 642, 1327, 2217], "ζ = 1/4*": [7, 7, 59, 92, 92, 164, 199, 199, 213, 213, 323, 429, 429, 488, 489, 489, 526, 642, 642, 1327, 2216], "ζ = 3/8*": [9, 9, 86, 91, 91, 148, 199, 199, 213, 213, 325, 430, 430, 488, 488, 488, 519, 642, 642, 1327, 2216], "ζ = 1/2": [9, 9, 91, 91, 100, 137, 198, 198, 213, 213, 326, 430, 430, 488, 488, 489, 516, 642, 642, 1327, 2216]}}, "density_of_states": {"bin_width_cm-1": 200, "percent_of_modes": [29, 30, 23, 10, 0, 0, 5, 0, 0, 0, 5, 0]}, "mean_frequency_cm-1": 449, "mean_frequency_by_element_cm-1": {"Yb": 139, "C": 853, "O": 451, "N": 557}, "debye_temperature_of_the_mean_frequency_K": 862, "widest_gap_cm-1": 714, "branch_groups": [{"branches": 11, "range_cm-1": [0, 326], "kinetic_energy_percent": {"Yb": 53, "N": 34}}, {"branches": 6, "range_cm-1": [374, 580], "kinetic_energy_percent": {"O": 92}}, {"branches": 2, "range_cm-1": [642, 664], "kinetic_energy_percent": {"C": 65, "N": 34}}, {"branches": 1, "range_cm-1": [1320, 1327], "kinetic_energy_percent": {"N": 100}}, {"branches": 1, "range_cm-1": [2041, 2217], "kinetic_energy_percent": {"C": 71, "N": 29}}], "zero_point_energy_meV_per_atom": 83.6, "vibrational_free_energy_meV_per_atom": {"50 K": 83, "100 K": 82, "200 K": 72, "298 K": 55, "600 K": -32, "1000 K": -200}, "vibrational_entropy_J_per_K_mol_atoms": {"50 K": 1.4, "100 K": 5.3, "200 K": 13.4, "298 K": 20.0, "600 K": 34.2, "1000 K": 45.8}, "isochoric_heat_capacity_J_per_K_mol_atoms": {"50 K": 3.2, "100 K": 8.4, "200 K": 14.9, "298 K": 18.2, "600 K": 22.0, "1000 K": 23.5}, "isochoric_specific_heat_at_298_K_J_per_g_K": 0.304, "mean_on_site_force_constant_N_per_m": {"Yb": 244, "C": 866, "O": 201, "N": 487}, "rms_displacement_along_one_axis_at_298_K_Å": null, "rms_displacement_along_one_axis_at_0_K_Å": null, "rms_displacement_by_axis_at_298_K_Å": null}, "ground_state": {"method": "r²SCAN", "program": "dft", "energy_above_hull_meV_per_atom": 0, "magnetic_order": "ferromagnetic", "kind_of_order_is_decided_in_this_method": false}, "notes_on_the_results": {"notes": ["The mode of 9 cm⁻¹ at A is within the calculation's noise of zero, and so might be imaginary.", "The zone's boundary is listed only where a wave doubles the cell. The softest mode there has 84% of its kinetic energy on Yb, and moves the atoms mostly perpendicular to c.", "A mode at Γ or on the zone's boundary is too soft, beside the calculation's noise, to be sure of its frequency or that it's real, so the displacements are unsettled and may be far off, and the sums at 50 to 200 K are less sure than the rest.", "The forces are those of its calculated ferromagnetic order at 0 K.", "The remaining notes are on the crystal's structure and ground state.", "The magnetic order is undecided, since the lowest states are too close to rank with confidence.", "The gap depends on the order: in r²SCAN and on the same k-points, another state, with opposed spins and no net moment, has a gap that is 0.11 eV wider."]}, "run_times": {"this_property": ["r²SCAN single point (7 atoms, 576 k-points, spin-polarised): 52 s on 4 vCPUs (AMD EPYC).", "r²SCAN single point, 28 runs (spin-polarised): from 88 s (7 atoms, 576 k-points) to 10 min (14 atoms, 288 k-points) on 16 vCPUs (AMD EPYC), summing to 2.0 h.", "PBEsol+U single point, 5 runs (7 atoms, spin-polarised): from 4 s (75 k-points, light settings) to 20 s (500 k-points) on 4 vCPUs (AMD EPYC), summing to 46 s.", "PBEsol+U search for the lowest filling of the orbitals, 2 runs (7 atoms, 36 k-points, spin-polarised, light settings): 3 to 20 s each on 4 vCPUs (AMD EPYC).", "PBEsol+U relaxation (7 atoms, 144 k-points, spin-polarised, 5 steps): 28 s on 4 vCPUs (AMD EPYC).", "PBEsol+U single point with band energies, 4 runs (7 atoms, 500 k-points, spin-polarised): from 18 s (bands at 21 k-points) to 29 s (bands at 70 k-points) on 4 vCPUs (AMD EPYC), summing to 90 s.", "PBEsol+U DFPT permittivity and Born charges with their ground state (7 atoms, 243 k-points, 400-point k-mesh for the field's response in a reduced basis, 1,176-point k-mesh for the sum of the electric susceptibility, spin-polarised): 1.9 min on 16 vCPUs (AMD EPYC).", "phonopy, phonon spectrum and thermal properties from given force constants (7 atoms): 2 s on 4 vCPUs (AMD EPYC).", "phonopy, phonon density of states from given force constants (7 atoms): 2 s on 4 vCPUs (AMD EPYC).", "phonopy, phonon dispersion from given force constants (7 atoms): 1 s on 4 vCPUs (AMD EPYC).", "Together these used 32 vCPU-hours."]}}